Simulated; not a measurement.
{"property": "adsorption energy", "adsorbate": "AlMe2(OiPr)", "adsorbate_name": "isopropoxodimethylaluminium", "adsorbate_formula": "C5H13AlO", "surface": "bare rutile TiO₂(110)", "series": ["Adsorption of compounds of Al on bare rutile TiO₂(110), changing the ligands", "Adsorption of AlMe2(OiPr) on rutile TiO₂(110), changing how the surface is ended"], "definition": "The energy of the slab with one adsorbate, less those of the relaxed clean slab and the free adsorbate, so that a negative one means binding. It has no zero-point, thermal or spin–orbit term.", "method": "Plane-wave PAW DFT, with a dipole correction and Gaussian smearing of 0.01 eV, extrapolated to none. r²SCAN+rVV10 relaxed the slabs at a cutoff of 570 eV with a shifted 2×2 mesh. rev-vdW-DF2, RPBE-D3, HSE06-D3 and ωB97M-V are self-consistent single points on those structures, at 510 eV (570 for ωB97M-V). D3 is the dftd3 library's, with zero damping for RPBE and Becke–Johnson damping for HSE06. The free adsorbate is in a box, at Γ, relaxed from a conformer that the learned potential OrbMol chose. The DFT code's cutoffs are the middle of a smooth edge, and its single points have its search for lower electronic states. The slab's runs have no spin, and that with the adsorbate was tested for a magnetic state.", "slab": "The slab was cut from the bulk crystal, with 3 trilayers, of which the lowest is held. Its back has split water, which stands in for the crystal below. Its cell has 78 O, 12 H and 36 Ti, and one adsorbate on one side, which is 0.87 per nm².", "search": "The learned potential PET-MAD with D3 and another learned potential proposed poses from 240 starts and 48 further moves. DFT took a few steps in 12 trials, and went on to relax 6. The search was for the whole molecule, and didn't look for its reactions, whose products may lie much lower. Starts were put in contact, so a barrier may lie between the gas and a structure here.", "known_errors": "Against 25 measured energies of small molecules on bare MgO, TiO₂ and ZnO, r²SCAN+rVV10 passed our check. It missed them by 0.12 eV on average (20% of their mean), always binding too strongly, and changes between like cases by 0.08 eV (23%). The other methods' errors in the energies were 9% in rev-vdW-DF2, 17% in RPBE-D3, 24% in HSE06-D3 and 19% in ωB97M-V. None of those adsorbates had Al, so this case counts as unchecked. In 76 adsorptions of molecules on silicon and, less often, its oxide and nitride, mostly weak ones, the mean differences from our values corrected to CCSD(T) were 8% (0.05 eV) for r²SCAN+rVV10, 10% for rev-vdW-DF2, 12% for ωB97M-V, 15% for RPBE-D3 and 17% for HSE06-D3. In 70 random cases, two searches that were at least as thorough as this one differed by over 0.05 eV in five (by up to 1.2 eV, or about 50%), and in a sixth only one of them found a minimum with the molecule whole. So a lower structure is missed in a few per cent or more. In 25 cases, 1.3 to 2 times the area moved the energy by 0.02 eV on average (1%), and 0.19 at most. In 27 cases on nine crystalline faces, a slab half as thick again moved it by 0.01 eV on average (1%) and 0.08 at most, but on rutile TiO₂(110) the thickness moved it by up to 0.3 eV (12%).", "notes": ["Binding on this face swings with the number of layers. On the bare slab, split water is bound about 0.1 eV (8%) more strongly than the mean for six and seven layers, and NH₃ within 2% of it. The slab's highest filled level lies in its lower half, about 0.3 eV inside the upper half's gap.", "The energies count from a single molecule, but its vapour can be largely dimers or larger clusters, from which it would bind less strongly."], "adsorption_energy_eV": {"r²SCAN+rVV10": -2.79, "rev-vdW-DF2": -2.41, "RPBE-D3": -2.4, "HSE06-D3": -2.93, "ωB97M-V": -2.85}, "agreement": "The 5 functionals agree on the sign. They span 0.53 eV, or 19% of r²SCAN+rVV10's value.", "lower_product_from_another_start": {"about": "So in r²SCAN+rVV10 the whole adsorbate is at best metastable. The barrier to this wasn't calculated and may be high, and other products may lie lower.", "binding": "It is split into C4H10AlO (bonded to the surface's O and Ti) and CH3 (bonded to the surface's Ti). Within the adsorbate 1 Al–C bond opened. Within the slab 1 Ti–O bond opened.", "energy_from_the_same_zero_eV": {"r²SCAN+rVV10": -3.08, "rev-vdW-DF2": -2.63, "RPBE-D3": -2.57, "HSE06-D3": -3.36, "ωB97M-V": -3.31}}, "log10_of_the_desorption_rate_per_s": {"about": "Only an estimate, which takes the binding energy for the barrier. Its prefactor of 1e16 per second is assumed, and could be off by two or three powers of ten. Each 0.1 eV of error in the energy is about another, and r²SCAN+rVV10 mostly binds too strongly, so the true rate is probably higher, and may lie outside the range. A reaction may come first.", "150 °C": {"r²SCAN+rVV10": -17, "range_over_the_functionals": [-19, -13]}, "300 °C": {"r²SCAN+rVV10": -9, "range_over_the_functionals": [-10, -5]}}, "in_r²SCAN+rVV10": {"geometry": {"about": "A bond here is a distance within 0.4 Å of the sum of two covalent radii, or 0.3 Å with H.", "binding": "Its O is bonded to 1 Ti of the surface; its Al is bonded to 1 O of the surface.", "bonds_to_the_surface": {"adsorbate O (which had bonds to 1 C and 1 Al) to surface Ti (which had bonds to 5 O)": {"ang": [1.95], "bond_index_ICOBI": [0.66]}, "adsorbate Al (which had bonds to 2 C and 1 O) to surface O (which had bonds to 2 Ti)": {"ang": [1.84], "bond_index_ICOBI": [0.54]}}, "height_of_its_lowest_O_over_the_outermost_O_ang": 0.9, "its_most_changed_bonds_free_and_adsorbed_ang": {"Al–O": [[1.698, 1.913]], "C–O": [[1.416, 1.479]], "Al–C": [[1.94, 1.958], [1.949, 1.959]]}, "largest_move_in_the_slab_but_for_H_ang": {"Ti": 0.41}, "shortest_distance_to_its_periodic_images_ang": 4.94}, "parts_of_the_energy_eV": {"straining_the_slab": 1.47, "straining_the_adsorbate": 1.34, "between_its_periodic_images_without_the_slab": -0.01, "joining_the_two_in_those_shapes": -5.59}, "rVV10's_term_within_the_whole_eV": -0.6, "bader_charges_e": {"net_on_the_adsorbate's_atoms": 0.25, "at_its_closest_bonds_before_and_after": {"adsorbate O (which had bonds to 1 C and 1 Al)": [-1.43, -1.27], "surface Ti (which had bonds to 5 O)": [2.33, 2.37], "adsorbate Al (which had bonds to 2 C and 1 O)": [2.4, 2.46], "surface O (which had bonds to 2 Ti)": [-1.04, -1.37]}}, "dipole_of_the_free_adsorbate_debye": 0.88, "shift_of_the_vacuum_level_on_adsorption_eV": -0.32, "other_relaxed_structures": [{"binding": "Its O is bonded to 1 Ti of the surface; its Al is bonded to 1 O of the surface.", "closest_bonds": ["adsorbate O (which had bonds to 1 C and 1 Al) to surface Ti (which had bonds to 5 O), 1.93 Å", "adsorbate Al (which had bonds to 2 C and 1 O) to surface O (which had bonds to 2 Ti), 1.82 Å"], "energy_from_the_same_zero_eV": -2.73}, {"binding": "Its O is bonded to 1 Ti of the surface; its Al is bonded to 1 O of the surface; 1 of its C is bonded to 1 Ti of the surface.", "closest_bonds": ["adsorbate O (which had bonds to 1 C and 1 Al) to surface Ti (which had bonds to 5 O), 1.98 Å", "adsorbate Al (which had bonds to 2 C and 1 O) to surface O (which had bonds to 3 Ti), 1.90 Å"], "energy_from_the_same_zero_eV": -2.65}], "structure": {"about": "In Å, from the slab's nearest atom, with z along the outward normal.", "cell_ang": [[10.972, 0.0, 0.0], [3.312, 10.46, 0.0], [0.0, 0.0, 34.0]], "adsorbate": ["Al -0.58 0.70 1.60", "C 0.95 1.28 2.67", "H 0.65 1.56 3.69", "H 1.55 2.09 2.26", "H 1.64 0.43 2.79", "C -1.86 -0.48 2.50", "H -1.52 -1.52 2.46", "H -2.87 -0.48 2.08", "H -1.94 -0.21 3.55", "C -0.83 4.18 2.15", "C -1.99 3.29 1.74", "C -2.73 2.71 2.92", "O -1.51 2.20 0.86", "H -1.23 5.05 2.68", "H -0.30 4.57 1.28", "H -0.13 3.66 2.80", "H -2.69 3.86 1.14", "H -3.52 2.03 2.60", "H -2.06 2.17 3.60", "H -3.19 3.53 3.48"], "nearest_atoms_of_the_slab": ["O 0.00 0.00 0.00", "Ti -1.76 2.42 -1.06", "O -3.76 5.14 -0.04", "O 2.47 1.62 -0.06", "O -1.34 4.33 -1.11", "O -2.27 -1.88 -0.07", "O 0.17 2.38 -1.29", "O -3.72 2.59 -1.08", "O -2.31 0.57 -1.24", "O -1.36 6.84 -0.03", "Ti 0.55 4.24 -1.49", "Ti -2.55 5.97 -1.12", "O 1.04 6.09 -1.13", "Ti -4.92 4.23 -1.11", "Ti -1.13 -1.07 -1.18", "Ti 1.36 0.76 -1.17", "O -6.11 3.37 -0.03", "O 2.48 4.12 -1.16", "O -4.67 -1.11 -1.16", "Ti -4.20 0.77 -1.47"]}}, "orbital_levels_from_the_vacuum_eV": {"about": "A thin slab's edges differ from a thick crystal's, and may be those of either face. An empty level within 1.2 eV of the vacuum is left out.", "r²SCAN+rVV10": {"clean_slab_over_the_whole_zone": {"highest_filled": -7.53, "lowest_empty": -5.3}, "free_adsorbate": {"highest_filled": -6.43}, "clean_slab_on_the_mesh": {"highest_filled": -7.59, "lowest_empty": -5.22}, "with_the_adsorbate_on_the_mesh": {"highest_filled": -6.16, "lowest_empty": -4.85, "shares_of_those_on_the_adsorbate": [0.96, 0.0]}}, "HSE06": {"clean_slab_over_the_whole_zone": {"highest_filled": -8.26, "lowest_empty": -4.88}, "free_adsorbate": {"highest_filled": -7.13}, "clean_slab_on_the_mesh": {"highest_filled": -8.33, "lowest_empty": -4.82}, "with_the_adsorbate_on_the_mesh": {"highest_filled": -6.75, "lowest_empty": -4.49, "shares_of_those_on_the_adsorbate": [0.97, 0.0]}}}, "runs_below": "They are those on the slab with its adsorbate, and any that ran out of memory. The references' had like inputs, and are left out with their warnings. The first steps were stopped after six on purpose, which the DFT code can call a failure.", "run_times": ["run in the DFT code that needed more memory: 39 s on 8 vCPUs (AMD EPYC).", "relaxations with a learned potential, and not DFT (146 atoms): 52 s on one shared H100.", "search for poses with the learned potential PET-MAD-S 1.6.0 and D3 (146 atoms): 1,427 s on 16 vCPUs (Intel Xeon).", "r²SCAN+rVV10 first steps from several poses in the DFT code, 4 runs (146 atoms): 588 to 3,122 s each on 8 vCPUs (AMD EPYC, Intel Xeon).", "r²SCAN+rVV10 relaxation, 6 runs (146 atoms): 505 to 2,149 s each on 8 vCPUs (AMD EPYC, Intel Xeon).", "r²SCAN+rVV10 single point, 4 runs (146 atoms): 417 to 1,460 s each on 16 vCPUs (AMD EPYC, Intel Xeon).", "rev-vdW-DF2 and RPBE single points, 2 runs (146 atoms): 295 to 508 s each on 8 vCPUs (Intel Xeon).", "HSE06 single point, 2 runs (146 atoms): 1,137 to 1,428 s each on 16 vCPUs (AMD EPYC, Intel Xeon).", "run in the DFT code that needed more memory, 2 runs: 2,317 to 5,087 s each on 16 vCPUs (AMD EPYC, Intel Xeon).", "ωB97M-V single point, 2 runs (146 atoms): 2,726 to 6,603 s each on 32 vCPUs (AMD EPYC, Intel Xeon)."]}